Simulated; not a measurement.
{"step": "Ti(Cp)* → Ti(cyclo[CCHCHCHCH])* + H*", "abbreviations": {"Cp": "cyclopentadienyl, C5H5"}, "face": "C54-TiSi₂(131)", "about": "Part of a network of reactions for the thermal atomic layer deposition of TiSi2 on itself. The slab was cut from the crystal at rev-vdW-DF2's lattice (a = 4.805, b = 8.267, c = 8.541 Å), and is 7.5 Å thick, with its lowest 50% of atoms held and Si and Ti outermost. In rev-vdW-DF2 its surface energy is 10% above that of the lowest face that was tried, (111), at chemical potentials midway between those of the film's equilibria with its two neighbouring solids. In rev-vdW-DF2's tests of this slab with Cl, CO and an adatom, a finer k-mesh than the energies' moved an energy of adsorption by up to 0.01 eV (0.8%), a wider cell (where the site was the same) by 0.008 eV (0.5%), and more held layers by 0.01 eV (0.7%), where the percentages are of those energies' mean size. By rev-vdW-DF2's static energies this ending would take up more Si even at the film's Si-poor limit, so a lone fragment here binds to a face that would probably be partly covered. The film is taken to be this form of the crystal, though it may grow in another, or be amorphous.", "method": "Plane-wave PAW DFT in our DFT code. rev-vdW-DF2 made the structures and vibrations, from starts that learned potentials proposed, and r²SCAN+rVV10, optB88-vdW and RPBE are single points on those structures. optB88-vdW is close kin to rev-vdW-DF2, so their agreement shows little, and RPBE has no dispersion, so it binds large fragments too weakly. A star marks what is adsorbed. Each fragment is alone in its cell on a clean face, where a film that grows is crowded and rough. Energies are electronic, with no zero-point energy unless they say so. The slab is Ti24Si48, with its lowest 36 atoms held, in a cell of 1.11 nm² by 25 Å, with a dipole correction. Its k-mesh is 2×2 shifted for structures and 3×3 shifted for energies, which are extrapolated from a Gaussian smearing of 0.2 eV. Each energy had a search for lower electronic states. rev-vdW-DF2's also tested for a magnet, and the other methods have spin only where it found one. Wavenumbers are with the slab held still, so by the reduced mass the stretch of a bond to one of its atoms is too low, by up to about half where that atom is much the lighter. Reactants and products are each at their lowest found, and apart, from runs that aren't among those timed here. Atoms count as bonded within 1.22 times the sum of their covalent radii plus 0.1 Å, and hollows of different stacking aren't told apart.", "search": "The learned potential PET-MAD began 18 scans and 40 guesses with the bonds half made, and refined the lowest, which it also tried at 24 other places. Another learned potential climbed from 32 copies of the lowest tops. DFT tried 4 of the lowest paths, and a lower one may exist. Moves between sites and conformers are taken to be faster than the step. One calculator jumped between all these structures, which is the likely cause of any warning on its trajectory's energy.", "known_errors": ["Against 15 barriers of small molecules on Ru, Rh, Ir and NiAl, derived from measurements (three are those of functionals that match molecular beams, one of them RPBE), the mean absolute error was 0.41 eV (46% of the mean size) in rev-vdW-DF2, 0.50 (55%) in r²SCAN+rVV10, 0.35 (39%) in optB88-vdW and 0.16 (18%) in RPBE. On average rev-vdW-DF2 put the 7 from the gas 0.56 eV (77%) too low, the 5 splittings on the surface 0.29 eV (31%) too low and the 3 recombinations 0.28 eV (22%) too high. In rev-vdW-DF2, 29 differences between them of over 0.2 eV (0.87 on average) were 58% off, and 86% had the right sign. So rev-vdW-DF2 missed our pass mark (0.2 eV and 25%, with differences under 50% off and 85% right in sign). RPBE met it. Trends between faces are barely tested. No measured case had a halogen, a precursor or a large ligand, or was on Mo or a silicide.", "In all 26 whole reactions that were checked against tabulated enthalpies (of metal halides, carbonyls and RuO₄), all four methods put the way from the gaseous precursor to the film too far uphill, by a mean 1.6 to 1.9 eV a molecule (47% to 57% of the mean size). Their spread doesn't show this error, and how it's shared among the steps is unknown.", "A random 162 steps were searched again on PET-MAD alone, about three times as hard and from another seed. In rev-vdW-DF2 its top was over 0.1 eV lower (about 14% of a typical barrier) in 24, and that much higher in 11. Only 10 of the lower ones were converged saddles that lead to the products, and those were at most 0.5 eV lower.", "As a test of the program alone, VASP made r²SCAN+rVV10 single points on the same structures for 1099 steps of smaller fragments without spin. Its barriers differed from our DFT code's by a mean 0.004 eV (0.6% of their mean size), and by at most 0.03."], "outcome": "The top is a saddle that was converged on DFT's forces, with a negative curvature along its mode. DFT relaxations from its two sides gave the structures before and after it. Those could stop at 0.05 eV/Å, so either may be a shelf and no true minimum.", "top_above_the_reactants_eV": {"rev-vdW-DF2": 0.92, "r²SCAN+rVV10": 1.05, "optB88-vdW": 0.97, "RPBE": 1.04, "range": "0.13 eV, 13% of their mean size (0.13 eV without RPBE)"}, "reaction_energy_eV": {"rev-vdW-DF2": 0.33, "r²SCAN+rVV10": 0.51, "optB88-vdW": 0.41, "RPBE": 0.66, "range": "0.33 eV, 69% of their mean size (0.18 eV without RPBE)", "signs": "agree"}, "rates": {"about": "By transition-state theory, at kT/h over the highest in free energy of the top and the two sides, with no tunnelling, diffusion or count of equivalent paths. Where two fragments meet, a constant is per site, and is to be multiplied by both coverages. The adsorbate's atoms vibrate harmonically on a rigid slab, with imaginary modes and those under 50 cm⁻¹ raised to that, which understates the entropy of what is loosely bound.", "°C": [200, 300, 400], "forward": {"rev-vdW-DF2_zero_point_change_to_the_top_eV": -0.15, "rev-vdW-DF2_prefactor_over_the_top_at_300_°C_per_s": "3.4e+12", "log10_rate_constant_per_s": {"rev-vdW-DF2": [4.3, 5.8, 6.8], "r²SCAN+rVV10": [2.9, 4.7, 5.9], "optB88-vdW": [3.8, 5.4, 6.5], "RPBE": [3.1, 4.8, 6.0], "range": [1.4, 1.1, 0.9], "range_without_RPBE": [1.4, 1.1, 0.9]}}, "backward": {"rev-vdW-DF2_zero_point_change_to_the_top_eV": -0.01, "rev-vdW-DF2_prefactor_over_the_top_at_300_°C_per_s": "2.2e+13", "log10_rate_constant_per_s": {"rev-vdW-DF2": [7.1, 8.2, 9.0], "r²SCAN+rVV10": [7.7, 8.7, 9.4], "optB88-vdW": [7.4, 8.5, 9.2], "RPBE": [9.3, 10.0, 10.6], "range": [2.2, 1.8, 1.6], "range_without_RPBE": [0.6, 0.5, 0.4]}}}, "in_rev-vdW-DF2": {"apart": {"Ti(Cp)*": "Ti to 3 Si and 2 Ti; C to 1 Ti", "Ti(cyclo[CCHCHCHCH])*": "Ti to 2 Si and 3 Ti; C to 1 Si and 1 Ti; C to 1 Ti", "H*": "H to 2 Ti"}, "along_the_path": {"before": {"eV_against_the_top_on_the_structures_mesh": -0.88, "parting_C4–H5_Å": 1.11, "bonded": "Ti to 3 Si and 2 Ti; C to 1 Ti"}, "top": {"eV_against_the_top_on_the_structures_mesh": 0.0, "parting_C4–H5_Å": 1.71, "bonded": "Ti to 3 Si and 2 Ti; C to 1 Ti; H to 1 Ti"}, "after": {"eV_against_the_top_on_the_structures_mesh": -0.27, "parting_C4–H5_Å": 2.55, "bonded": "Ti to 3 Si and 2 Ti; C to 1 Ti; H to 1 Si and 1 Ti"}}, "at_the_top": {"bonds_to_the_slab_Å": {"Ti1–Si(s)": [2.52, 2.59, 2.78], "Ti1–Ti(s)": [2.96, 3.19], "C4–Ti(s)": [2.16], "H5–Ti(s)": [1.8]}, "own_bonds_Å": {"Ti1–C2": 2.32, "Ti1–C4": 2.23, "C2–C4": 1.45, "Ti1–C6": 2.31, "C4–C6": 1.44, "Ti1–C8": 2.38, "C6–C8": 1.42, "Ti1–C10": 2.39, "C2–C10": 1.42, "C8–C10": 1.42}, "bader_charge_e": 0.2, "bader_charges_e": {"Ti1": 1.26, "C2": -0.16, "C4": -0.45, "C6": -0.15, "C8": -0.16, "C10": -0.16}, "work_function_eV": {"clean": 4.38, "with_it": 4.1}, "d_band_centre_of_the_bonded_atoms_when_clean_eV": 0.95, "moment_of_the_cell_μB": 0.68, "largest_move_of_a_slab_atom_Å": 0.32, "wavenumbers_cm-1": "976i 68 102 124 153 191 226 307 330 405 578 637 700 776 785 821 834 840 868 1000 1023 1044 1104 1164 1272 1330 1382 1392 1527 3106 3112 3123 3130", "structure_Å": "Ti1 0.00 0.00 1.57; C2 1.95 -0.49 2.71; H3 2.52 -1.37 2.42; C4 2.02 0.80 2.06; H5 3.35 1.50 1.25; C6 1.09 1.64 2.78; H7 0.91 2.69 2.57; C8 0.41 0.85 3.75; H9 -0.38 1.20 4.41; C10 0.94 -0.46 3.71; H11 0.63 -1.30 4.33; Si(s) 0.85 -1.21 -0.57; Si(s) -1.90 0.04 -0.46; Si(s) -0.29 1.95 -0.01; Ti(s) -1.32 -2.41 -0.06; Ti(s) 2.34 0.81 -0.07"}}, "run_times": ["a search for a fragment's poses with the learned potential PET-MAD (83 atoms): 693 s on 16 vCPUs (AMD EPYC).", "a search for a step's saddles with the learned potential PET-MAD (83 atoms): 433 s on 16 vCPUs (AMD EPYC).", "rev-vdW-DF2 search for a saddle and its ends in our DFT code, with the learned potential PET-MAD choosing the steps, 2 runs (83 atoms): 412 to 1,114 s each on 16 vCPUs (AMD EPYC).", "rev-vdW-DF2 relaxation of a slab in our DFT code (72 atoms): 31 s on 16 vCPUs (AMD EPYC).", "rev-vdW-DF2 single point on a slab in our DFT code, with a search for lower electronic states, 3 runs (72 to 83 atoms): 14 to 355 s each on 16 vCPUs (AMD EPYC).", "r²SCAN+rVV10 single point on a slab in our DFT code, with a search for lower electronic states, 2 runs (72 to 83 atoms): 104 to 309 s each on 16 vCPUs (AMD EPYC).", "optB88-vdW single point on a slab in our DFT code, with a search for lower electronic states, 2 runs (72 to 83 atoms): 31 to 266 s each on 16 vCPUs (AMD EPYC, Intel Xeon).", "RPBE single point on a slab in our DFT code, with a search for lower electronic states, 2 runs (72 to 83 atoms): 40 to 164 s each on 16 vCPUs (AMD EPYC, Intel Xeon).", "searches for saddles and their ends with a learned potential, and not DFT (83 atoms): 23 s on one shared H100.", "rev-vdW-DF2 force constants of an adsorbate by finite differences in our DFT code, 2 runs (83 atoms): 994 to 1,026 s each on 16 vCPUs (AMD EPYC, Intel Xeon)."]}